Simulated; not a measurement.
{"formula": "V6BP2", "space_group": "P-62m", "property": "optical response and colour of a metal", "method": {"name": "r²SCAN", "program": "dft", "known_error": "In our tests on 21 metals, its reflectance near 633 nm missed the measured one by 4 percentage points in the median, but by 19 to 28 in copper, TiN and AuAl₂, and in an earlier test by 38 in VN."}, "notes": ["The spectrum is that of independent particles, without local fields or spin–orbit coupling. The free electrons' damping isn't calculated, but taken as 0.1 eV. The transitions between bands are smeared by 0.1 eV, and their lifetimes, which would smooth peaks and dips, are left out.", "A reflectance is a flat surface's at normal incidence, and the colour is that of its mirror reflection in daylight. They and ε are means over polarisations. The film is free-standing and has that mean ε, and the sunlight is AM1.5G. The sphere is far smaller than the wavelength, and a value for a range is a mean over photon energy. The dip is the lowest clear local minimum from 390 to 750 nm, and its place is only rough.", "The lowest plasmon is taken as the first energy at which ε₁ rises through zero with an ε₂ under 2, or under 5 if that zero is sharp. The strongest peak of energy loss can lie far higher. Over 8 eV ε₁ often grazes zero, so the plasmon can be many eV wide, and another zero could have counted. Its energy hasn't been tested against measurement."], "structure": {"cell": {"a": 6.262, "c": 3.137}, "sites": [["V", "3f", 0.3832, 0, 0], ["V", "3g", 0.7566, 0, 0.5], ["B", "1a", 0, 0, 0], ["P", "2d", "1/3", "2/3", 0.5]], "relaxed_in": "r²SCAN", "starting_structure": "a calculated one from the Open Quantum Materials Database"}, "values": {"unscreened_plasma_energy_of_free_electrons_eV": 2.21, "least_unscreened_plasma_energy_over_polarisations_eV": 2.12, "polarisation_of_plasmon_and_onset": "along c", "lowest_plasmon_eV": 10.06, "interband_onset_eV": null, "reflectance_percent": {"450 nm": 54, "550 nm": 57, "633 nm": 61, "650 nm": 62}, "permittivity_at_633_nm": {"ε1": -2.4, "ε2": 29}, "dip_in_reflectance": {"wavelength_nm": 440, "reflectance_percent": 53}, "interband_ε2": {"0.5 eV": 87, "0.75 eV": 46, "1 eV": 42, "1.25 eV": 39, "1.5 eV": 42, "2 eV": 28, "3 eV": 23, "5 eV": 9.6}, "plasmonic_quality_−ε1/ε2_at_633_nm": 0.08, "colour_CIELAB": {"L*": 80, "a*": 2, "b*": 3, "C*": 4}, "sunlight_absorbed_by_an_opaque_piece_percent": 40, "daylight_through_a_10_nm_film_percent": 17, "width_of_hyperbolic_range_eV": 0.0, "absorption_of_a_small_sphere_in_water_um2_per_um3": {"400 to 700 nm": 11, "700 to 1350 nm": 3.3}, "mean_interband_ε2_from_800_to_2500_nm": 46}, "ground_state": {"method": "r²SCAN", "program": "dft", "energy_above_hull_meV_per_atom": 104, "magnetic_order": "none"}, "notes_on_the_results": {"notes": ["The free electrons' plasma energy is 2.21 eV (2.1 across c and 2.4 along c). The plasmon is given for light polarised along c, where the crystal conducts best. That polarisation's ε₁ first rises through zero at 0.12 eV, but with an ε₂ of 317 that is too damped to count as a plasmon. The lowest zero that is sharp, or has little loss, is the plasmon at 10.06 eV.", "Up to 8 eV, the mean ε₂ of the transitions between bands has a local peak of 11 at 5.5 eV. For light polarised along c, the ε₂ of the transitions between bands is already over 1 at 0.3 eV, the lowest energy that is looked at, so no onset is given. A clear window, in which it stays under 1 just above the plasmon, is looked for only where the plasmon lies under 5 eV.", "At 633 nm, by axis, ε is 0.83 + 28i across c and −9.0 + 33i along c. Depending on the polarisation, it reflects 58% across c and 66% along c, a contrast of 8 points.", "The absorption of a small sphere of it in water has no strong, clear peak between 0.5 and 5 eV, but rises to 51 μm² per μm³ by 5 eV. The sphere's plasmon needs ε₁ near −3.5 and a small ε₂.", "From 5.83 eV to 6.32 eV, ε₁ is negative for one polarisation and positive for another, and that is the widest of several such stretches. But to count as hyperbolic it has to be larger in size than ε₂ in both, and no such range is 0.05 eV wide. Within that stretch it comes nearest at 5.96 eV, where ε is −2.4 + 9.8i across c and 1.1 + 8.0i along c."]}, "run_times": {"this_property": ["r²SCAN single point with independent-particle optics (9 atoms, 686 k-points, 112 bands, k·p interpolation between the k-points): 62 s on 4 vCPUs (AMD EPYC)."]}}